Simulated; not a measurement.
{"formula": "NiPdF5", "space_group": "P-1", "property": "effective masses", "method": {"name": "r²SCAN+U without spin–orbit coupling or phonons, as the bare bands' conductivity masses, averaged over each edge's carriers at 300 K", "program": "The DFT code and BoltzTraP2 26.3.1"}, "notes": ["A carrier's mass is the harmonic mean over directions.", "The distance to the next band is the least at one k-point, among the states within 0.1 eV of the edge.", "A density-of-states mass is that of one band with both spins which would hold as many carriers.", "The moments are held in their order, which a real crystal may have lost at 300 K. Another order, even of nearly the same energy, can halve or double a heavy mass.", "Values are capped at 50 mₑ. A heavier mass is only rough, and the interpolation's noise can make it far too light.", "These masses can depend strongly on the U, and with the same U two codes differed by a quarter in one of our tests. Real carriers in such a crystal may hop as small polarons, which are left out.", "Coordinates of k are in the reciprocal axes of the conventional cell.", "The remaining notes are on the crystal's structure and ground state.", "r²SCAN+U can choose the wrong magnetic order, or give one to a crystal that really has none."], "caution": "Some of these results are doubtful; see the notes after them.", "values": {"electron_mass_mₑ": 5.4, "electron_masses_by_direction_mₑ": {"at 8° from [11−1]": 3.9, "at 4° from [101]": 4.4, "at 12° from [1−10]": 15}, "electron_density_of_states_mass_mₑ": 3.5, "effective_density_of_conduction_states_at_300_K_per_cm3": 1.6e+20, "conduction_bottom_at": "zone-boundary point k = (0.5, 0.5, 0)", "distance_to_the_next_conduction_band_of_its_spin_eV": 0.33, "distance_to_the_conduction_bottom_of_the_other_spin_eV": 0.16, "hole_mass_mₑ": 0.83, "hole_masses_by_direction_mₑ": {"along [11−1]": 0.28, "along [1−10]": 31, "at 5° from [111]": "over 50"}, "hole_density_of_states_mass_mₑ": 4.6, "effective_density_of_valence_states_at_300_K_per_cm3": 2.4e+20, "valence_top_at": "near k = (0.13, −0.37, 0.27)", "distance_to_the_next_valence_band_of_its_spin_eV": 0.53, "distance_to_the_valence_top_of_the_other_spin_eV": 0.13}, "structure": {"cell": {"a": 5.023, "b": 5.324, "c": 7.666, "alpha": 71.38, "beta": 74.77, "gamma": 80.6}, "sites": [["Ni", "2i", 0.0342, 0.389, 0.2162], ["Pd", "1a", 0, 0, 0], ["Pd", "1h", 0.5, 0.5, 0.5], ["F", "2i", 0.2019, 0.6561, 0.9607], ["F", "2i", 0.2047, 0.2811, 0.7443], ["F", "2i", 0.2153, 0.7848, 0.5456], ["F", "2i", 0.2329, 0.0699, 0.1415], ["F", "2i", 0.3293, 0.4365, 0.319]], "relaxed_in": "r²SCAN+U (U = 2.4 eV on Ni)", "starting_structure": "a calculated one from the Alexandria database"}, "ground_state": {"method": "r²SCAN+U", "program": "dft", "energy_above_hull_meV_per_atom": 83, "magnetic_order": "ferrimagnetic"}, "notes_on_the_results": {"notes": ["Holes, whose edge lies at a point near k = (0.13, −0.37, 0.27): 0.28 mₑ along [11−1], 31.0 along [1−10] and 180 at 5° from [111], with a harmonic mean of 0.83. Their density-of-states mass, that of one band with both spins which would hold as many carriers as all their valleys do, is 4.56 mₑ. At the edge's own wavevector, the next band of its spin lies 0.72 eV lower. Among the states within 0.1 eV of the edge, that vertical distance falls to about 0.53 eV. The other spin's edge lies about 0.13 eV lower.", "The gap of these bands, 1.07 eV, is well under HSE06's, 2.65, but HSE06 can overstate the gaps of such compounds, so either may be the nearer.", "The remaining notes are on the crystal's structure and ground state.", "The crystal's relaxation moved far from the starting structure.", "The crystal's relaxation began in space group C2/c with 14 atoms in the primitive cell, and didn't keep that symmetry.", "The crystal has moments on Pd, which has no U, and in our tests on such compounds the gap in r²SCAN+U was typically a third of HSE06's."], "on_the_method": {"known_error": "We have no test on magnets or on bands as narrow as its electrons', whose masses depend strongly on the functional and the U, and whose real carriers often hop as small polarons."}}, "run_times": {"this_property": ["r²SCAN+U single point with band energies, 6 runs (14 atoms, 240 k-points, spin-polarised): from 24 s (bands at 1 k-point) to 40 s (bands at 320 k-points) on 16 vCPUs (AMD EPYC), summing to 3.4 min.", "BoltzTraP2, band interpolation and Boltzmann transport (14 atoms, 6 bands, 688 irreducible k-points): 9 s on 4 vCPUs (AMD EPYC).", "Together these used 55 vCPU-minutes."]}}